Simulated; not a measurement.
{"material": "amorphous Ge₅₀Si₂₀S₃₀", "nominal_atomic_percent": {"Ge": 50.0, "S": 30.0, "Si": 20.0}, "how_its_cells_were_made": "A learned potential (a NEP) cooled 6 melts of about 100 atoms (starting temperature 1200 K) at 0.7 K/ps, under 0.3 GPa, and another, PET-MAD, annealed them. VASP, in r²SCAN+rVV10 without spin, then relaxed each glass's atoms and volume at 0 K. The melts were cooled under a load, which was chosen to bring six trial glasses near their measured densities. So fast a quench leaves more disorder than a real glass has, and the composition may really crystallise or unmix.", "cell": "Number 3 of 6. One cell's values scatter about the glass's.", "atoms_in_the_cell": {"Ge": 50, "S": 30, "Si": 20}, "structure": {"method": "A learned potential's quench, last relaxed in r²SCAN+rVV10 by our DFT code.", "cubic_cell_side_angstrom": 13.109, "positions_angstrom": {"Ge": [[1.43, 8.73, 0.15], [8.82, 6.23, 3.93], [4.34, 11.94, 10.34], [9.15, 2.21, 11.24], [0.74, 10.64, 1.57], [3.61, 6.06, 0.18], [11.5, 4.76, 3.48], [11.42, 2.87, 10.46], [3.5, 11.9, 4.07], [3.43, 2.3, 4.9], [12.85, 3.4, 8.39], [7.88, 0.08, 11.35], [10.15, 8.13, 3.16], [2.32, 5.29, 2.29], [5.29, 3.78, 4.35], [4.75, 10.56, 0.17], [10.88, 5.25, 10.95], [0.05, 1.21, 5.11], [13.08, 8.46, 11.26], [2.86, 11.9, 1.56], [11.14, 9.05, 12.61], [3.29, 0.45, 8.65], [1.49, 2.75, 6.52], [2.79, 4.83, 9.85], [9.71, 3.09, 0.46], [5.57, 0.64, 11.76], [9.27, 3.8, 4.19], [5.38, 2.97, 11.06], [8.25, 2.67, 2.31], [11.79, 11.31, 0.29], [11.65, 1.77, 1.18], [0.46, 6.96, 1.66], [2.14, 2.76, 2.84], [0.51, 10.06, 4.03], [3.15, 2.46, 10.0], [12.79, 2.65, 3.17], [7.37, 3.51, 5.81], [7.11, 5.72, 6.83], [5.26, 1.17, 1.01], [12.88, 1.79, 12.15], [5.11, 0.49, 4.77], [7.43, 3.28, 9.77], [5.97, 3.31, 1.95], [7.64, 6.11, 0.03], [1.3, 12.21, 5.13], [10.08, 5.5, 0.13], [5.32, 0.47, 7.28], [8.99, 9.76, 11.65], [0.06, 6.04, 10.93], [5.58, 4.63, 12.98]], "S": [[0.02, 9.2, 9.13], [1.23, 4.87, 5.66], [8.86, 10.15, 9.44], [6.18, 6.88, 10.06], [2.16, 8.52, 4.5], [1.5, 11.68, 11.14], [6.41, 12.62, 2.12], [0.8, 5.54, 8.82], [11.82, 12.47, 9.61], [7.11, 8.39, 12.68], [12.22, 7.49, 6.3], [11.5, 11.99, 3.41], [5.13, 9.43, 2.23], [7.04, 6.58, 2.26], [11.28, 0.8, 6.29], [3.48, 6.91, 7.35], [8.36, 11.55, 12.8], [8.85, 0.44, 7.94], [10.56, 10.4, 6.23], [5.62, 8.95, 5.52], [9.56, 6.5, 9.52], [0.41, 4.8, 0.76], [8.61, 9.73, 2.67], [11.19, 4.3, 7.16], [6.02, 11.64, 8.41], [3.31, 8.42, 10.36], [8.56, 7.15, 5.93], [4.57, 5.97, 4.22], [3.23, 10.3, 7.39], [8.39, 12.77, 4.71]], "Si": [[7.24, 1.92, 7.74], [3.65, 9.84, 5.29], [12.27, 5.4, 5.65], [8.34, 0.29, 2.64], [7.01, 8.69, 1.77], [3.68, 8.4, 12.54], [0.46, 11.26, 9.26], [5.15, 6.92, 6.05], [10.49, 12.78, 1.68], [7.66, 5.58, 9.14], [4.16, 6.73, 9.37], [1.87, 4.83, 12.13], [10.42, 12.3, 5.19], [2.11, 2.42, 12.2], [11.2, 7.31, 1.23], [2.85, 1.22, 1.08], [7.94, 12.1, 9.25], [11.6, 9.01, 4.91], [1.85, 11.94, 7.46], [12.68, 12.61, 11.58]]}}, "density": {"method": "The volume that VASP's r²SCAN+rVV10 gave after the learned potential's quench.", "known_error": "It was about 4% under the measured density in 32 chalcogenide glasses and films.", "g_per_cm3": 3.8}, "thermal_conductivity": {"method": "Calculated by the harmonic theory of Allen and Feldman, in r²SCAN+rVV10 without spin, by our plane-wave PAW DFT code. That relaxed the cell's atoms again at its volume, to 0.003 eV/Å, and found its force constants by perturbation theory, at 300 eV and Γ. They were interpolated to 4×4×4 wavevectors. The long-ranged forces of the Born charges are left out in this cell, where the filled and empty levels at that k-point, which may be a defect's, lie within 0.5 eV, and the levels there are smeared by 0.05 eV. A mode's diffusivity sums its couplings to the others by the heat flux, and we gave that sum's delta function a Gaussian's standard deviation of 0.67 meV, which is four spacings of the lower half of the modes. The modes have Bose–Einstein statistics, and the structure is frozen at every temperature. Anharmonicity, the long free paths of sound waves, any electrons' heat and a film's interfaces are left out.", "known_error": "It usually reads low, and it failed its check on changes. For about 35 chalcogenide glasses and films at room temperature, it gave a median of about 0.75 of the measured value, and 0.6 to 1.15 for eight in ten. Most bulk selenides read about 0.7, as did Ge₂Sb₂Te₅, the best-measured film, while one laboratory's films and two Te-rich glasses mostly read high. It followed the changes among bulk Ge–Ga–Se glasses, but among like tellurides it did worse than assuming none. Other temperatures are unchecked, and many such glasses soften or crystallise below 600 K.", "at_300_k_w_per_m_k": 0.316, "along_x_y_and_z_at_300_k_w_per_m_k": [0.324, 0.318, 0.305], "by_temperature_w_per_m_k": {"100 K": 0.256, "150 K": 0.289, "200 K": 0.303, "250 K": 0.311, "300 K": 0.316, "400 K": 0.32, "500 K": 0.323, "600 K": 0.324}}, "run_times": ["r²SCAN+rVV10 relaxation, perturbation theory and Allen–Feldman sums in our DFT code (100 atoms): 553 s on 16 vCPUs (AMD EPYC)."]}